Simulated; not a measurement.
{"formula": "HoWC2", "space_group": "Pnma", "property": "orbital make-up of the electronic states", "method": {"name": "r²SCAN, with Löwdin's projections of the states", "program": "our DFT code", "known_error": "In our tests on 61 crystals, our DFT code and VASP agreed within 0.05 eV on a centre and 1 point on a share nine times in ten, but another choice of orbitals often changes a share by 10 to 60% of itself, and typically moves a centre by 0.1 eV, or by 0.3 for an early metal's d and 0.7 for a metal's p."}, "notes": ["Our DFT code projects the states on free atoms' orbitals, made orthogonal by Löwdin's method, and our own script averages over energy, so counts and shares are approximate.", "A shell's centre is the mean energy of the middle 80% of its filled states, over all its element's atoms, and its marks are the means around their 10% and 90% points. Its count includes its share of the bonds, so a formally empty shell has one too.", "Energies are from the Fermi level, and states are counted down to −17 eV. A shell may have gaps between its marks, so its centre is a mean and needn't be a level. Weight in a distant band can pull a mark far out, and the centre too.", "Densities of states are of both spins, and are converged to about 5%, except beside narrow peaks and in dips. Those at the Fermi level are averaged over about 0.1 eV, so beside a steep edge they take in its tail.", "The rest of the states lies in shells that aren't named, such as most elements' outer s, or in no orbital, as between the atoms. Most metals' empty p shells aren't projected on, so their neighbours' counts and shares take in part of that weight.", "The d shell of Ho is wide enough to take in part of the neighbours' states, so its weight in the filled states and at the Fermi level can be too high.", "These states are calculated without spin–orbit coupling, which would split W 5d.", "The remaining notes are on the crystal's structure and ground state.", "Ho is calculated as trivalent, with its 4f electrons held in the core, so their moment and levels are left out. Its PAW file is pslibrary's, regenerated with an added f projector that was set by agreement with VASP.", "The ground state's values with spin–orbit coupling are our DFT code's without it, plus the changes that VASP finds in r²SCAN, since our DFT code can't add it with our PAW files that hold 4f electrons in the core."], "structure": {"cell": {"a": 5.698, "b": 3.353, "c": 10.743}, "sites": [["Ho", "4c", 0.0866, 0.25, 0.1372], ["W", "4c", 0.402, 0.25, 0.889], ["C", "4c", 0.1589, 0.25, 0.7529], ["C", "4c", 0.2239, 0.25, 0.4838]], "relaxed_in": "r²SCAN", "starting_structure": "a calculated one from the Materials Project"}, "values": {"filled_shells": {"Ho 5d": {"electrons_per_atom": 2.1, "centre_eV": null, "lower_mark_eV": null, "upper_mark_eV": -0.9}, "W 5d": {"electrons_per_atom": 4.6, "centre_eV": null, "lower_mark_eV": null, "upper_mark_eV": -1.2}, "C 2p": {"electrons_per_atom": 3.2, "centre_eV": -3.68, "lower_mark_eV": -5.7, "upper_mark_eV": -1.4}}, "states_at_the_fermi_level_per_eV_per_atom": 0.28, "mean_states_per_eV_per_atom_in_ranges_from_the_fermi_level": {"−1.5 to 0 eV": 0.27, "−0.3 to 0 eV": 0.26, "0 to 0.3 eV": 0.35, "0 to 1.5 eV": 0.28}, "shares_at_the_fermi_level_percent": {"W 5d": 43, "C 2p": 28, "Ho 5d": 24, "the rest": 5}, "states_at_the_fermi_level_per_eV_per_atom_of_its_element": {"Ho 5d": 0.27, "W 5d": 0.48, "C 2p": 0.15}}, "ground_state": {"method": "r²SCAN", "program": "our DFT code", "energy_above_hull_meV_per_atom": 0, "magnetic_order_without_4f_moments": "none"}, "notes_on_the_results": {"notes": ["Part of Ho 5d lies far down, among the s bands, which pull its lower mark down to −11.1 eV, and can pull its centre too, which comes out at −4.20 eV, so neither is given as a value.", "Part of W 5d lies far down, among the s bands, which pull its lower mark down to −9.3 eV, and can pull its centre too, which comes out at −4.26 eV, so neither is given as a value.", "Within 1.5 eV of the Fermi level the density of states, per eV and atom and averaged over about 0.1 eV, is highest (0.46) at +1.45 eV. Within 1.5 eV of the Fermi level it is lowest (0.14) at +0.85 eV."]}, "run_times": {"this_property": ["Our DFT code, r²SCAN single point with density of states (16 atoms, 264 k-points, 1,440-point k-mesh for the density of states): 47 s on 16 vCPUs (AMD EPYC)."]}}